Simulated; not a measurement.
{"material": "amorphous Si₅₄Mg₂₉La₁₁K₆ oxide", "nominal_atomic_percent": {"K": 2.34, "La": 4.29, "Mg": 11.31, "O": 61.01, "Si": 21.05}, "how_its_cells_were_made": "The learned potential PET-MAD-S 1.6 cooled 6 melts of about 99 atoms (starting temperature 3400 to 4100 K) at 76 to 90 K/ps, with its pressure corrected to DFT's, to 45% of their starting temperature, and then to 300 K in a few ps. VASP, in r²SCAN+rVV10 without spin, then relaxed each glass's atoms and volume at 0 K. Springs kept the hot anions from pairing. So fast a quench leaves more disorder than a real glass has, and the composition may really crystallise or unmix.", "cell": "Number 4 of 6. One cell's values scatter about the glass's.", "atoms_in_the_cell": {"K": 2, "La": 4, "Mg": 11, "O": 60, "Si": 21}, "structure": {"method": "A learned potential's quench, last relaxed in r²SCAN+rVV10 by our DFT code.", "cubic_cell_side_angstrom": 11.005, "positions_angstrom": {"K": [[8.98, 0.76, 4.82], [1.76, 6.82, 10.99]], "La": [[9.57, 4.76, 3.22], [6.54, 10.43, 10.11], [3.87, 9.38, 3.36], [9.79, 5.14, 9.35]], "Mg": [[4.14, 5.73, 8.07], [6.99, 3.37, 8.3], [3.63, 9.86, 7.5], [5.3, 3.46, 4.67], [4.3, 6.2, 3.18], [1.85, 3.12, 4.74], [9.6, 8.78, 9.72], [5.56, 1.09, 1.74], [7.41, 7.19, 4.01], [0.82, 0.36, 6.56], [2.27, 6.11, 5.69]], "O": [[6.94, 1.51, 0.38], [10.62, 7.7, 4.16], [0.73, 3.53, 3.09], [5.04, 8.68, 10.47], [10.75, 3.71, 7.91], [0.16, 10.58, 8.27], [2.8, 0.38, 6.62], [5.37, 0.87, 5.87], [8.21, 5.68, 4.9], [8.39, 6.55, 2.34], [9.15, 8.32, 6.3], [10.98, 7.37, 8.92], [1.95, 2.0, 0.34], [2.33, 7.48, 4.08], [4.39, 6.24, 6.21], [0.67, 9.41, 10.64], [4.29, 6.12, 10.25], [8.1, 3.55, 10.04], [1.06, 8.59, 2.09], [6.92, 1.44, 8.09], [0.54, 4.3, 10.71], [9.45, 1.97, 0.8], [7.54, 8.82, 1.23], [4.12, 7.34, 1.6], [0.76, 6.04, 2.52], [9.07, 7.16, 10.82], [10.83, 10.93, 1.65], [5.41, 7.52, 4.16], [6.49, 6.62, 0.48], [8.18, 4.91, 7.58], [8.36, 0.08, 2.27], [3.15, 3.83, 9.97], [6.75, 3.61, 5.91], [5.82, 5.03, 3.17], [0.86, 4.68, 5.64], [5.31, 4.01, 0.64], [5.87, 10.33, 2.46], [9.41, 3.62, 5.54], [7.96, 8.91, 8.6], [2.41, 10.58, 1.23], [4.45, 0.82, 0.21], [10.97, 10.09, 5.35], [0.51, 2.13, 5.83], [9.03, 10.49, 10.71], [5.35, 10.41, 8.08], [2.12, 8.84, 8.47], [7.43, 10.38, 6.47], [4.13, 8.89, 5.9], [3.45, 0.44, 4.05], [2.47, 0.07, 9.64], [2.54, 4.44, 1.31], [5.64, 2.58, 2.89], [0.75, 7.76, 6.4], [2.27, 6.3, 7.82], [7.81, 9.06, 3.89], [5.36, 4.33, 8.86], [2.88, 4.92, 3.82], [3.62, 2.69, 5.39], [6.58, 7.83, 6.51], [7.72, 3.72, 1.68]], "Si": [[0.95, 7.5, 3.28], [5.01, 7.3, 0.24], [7.77, 8.86, 7.01], [7.4, 9.78, 2.56], [5.13, 7.63, 5.77], [2.9, 0.7, 0.09], [4.62, 4.47, 10.27], [0.94, 9.91, 1.18], [1.28, 10.07, 9.23], [1.22, 7.5, 7.93], [7.93, 7.24, 0.94], [3.77, 1.07, 5.51], [6.26, 0.35, 7.13], [8.04, 2.68, 0.36], [1.91, 3.59, 0.01], [10.57, 8.59, 5.58], [9.38, 0.35, 1.01], [8.05, 4.53, 6.03], [6.1, 3.9, 2.07], [10.9, 3.55, 6.35], [1.76, 4.69, 2.68]]}}, "density": {"method": "The volume that VASP's r²SCAN+rVV10 gave after the learned potential's quench.", "known_error": "It was 4% from the measured density (root mean square) in 45 oxide glasses and dense films.", "g_per_cm3": 3.05}, "thermal_conductivity": {"method": "Calculated by the harmonic theory of Allen and Feldman, in r²SCAN+rVV10 without spin, by our plane-wave PAW DFT code. That relaxed the cell's atoms again at its volume, to 0.003 eV/Å, and found its force constants by perturbation theory, at 500 eV and Γ. They were interpolated to 4×4×4 wavevectors, with the long-ranged forces of the Born charges. A mode's diffusivity sums its couplings to the others by the heat flux, and we gave that sum's delta function a Gaussian's standard deviation of 1.4 meV, which is four spacings of the lower half of the modes. The modes have Bose–Einstein statistics, and the structure is frozen at every temperature. Anharmonicity, the long free paths of sound waves, any electrons' heat and a film's interfaces are left out.", "known_error": "It usually reads low, and it failed its check on films. For about 55 bulk oxide glasses at room temperature, it gave a median 0.8 of the measured value, and 0.65 to 1.1 for eight in ten. About a quarter of those were measured as diffusivities, which we multiplied by our own heat capacities. For 19 oxide and nitride films the median was 0.8 too, but that range was 0.5 to 1.6, and it predicted the changes between one laboratory's films no better than assuming none. In–Zn and In–Ga–Zn oxides read 0.45 to 0.75, and no oxide of Hf or Zr could be checked. Other temperatures are nearly unchecked, and the cold values can be much lower still, as Si₃N₄'s was at 100 K.", "at_300_k_w_per_m_k": 0.806, "along_x_y_and_z_at_300_k_w_per_m_k": [0.744, 0.821, 0.852], "by_temperature_w_per_m_k": {"100 K": 0.413, "150 K": 0.569, "200 K": 0.676, "250 K": 0.751, "300 K": 0.806, "400 K": 0.879, "500 K": 0.924, "600 K": 0.953}}, "dielectric_response": {"method": "Perturbation theory in r²SCAN+rVV10 by our DFT code, on a shifted 2×2×2 mesh, with the ions' part from the harmonic modes at Γ. One soft mode can dominate that part in a cell.", "known_error": "These weren't themselves checked against measurements. In 356 oxide cells both constants were a median 2% above those of a method in VASP, whose static constant erred by about 25% against measured oxides. That one was 1.6 to 1.8 times too high for five of nine films with much La or Zr, and only 0.4 to 0.6 of the four highest measured constants, those of Nb₂O₅, SrTa₂O₆, LaLuO₃ and a bismuth borate.", "electronic_dielectric_constant": 2.58, "static_dielectric_constant": 7.15, "mean_born_charges_e": {"K": 1.19, "La": 3.85, "Mg": 2.02, "O": -1.75, "Si": 3.08}}, "run_times": ["r²SCAN+rVV10 relaxation, perturbation theory with a field and Allen–Feldman sums in our DFT code (98 atoms): 494 s on 16 vCPUs (Intel Xeon)."]}